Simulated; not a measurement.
{"formula": "Co2(PO4)Cl", "space_group": "C2/c", "property": "orbital make-up of the electronic states", "method": {"name": "r²SCAN+U (U = 2.3 eV on Co), with Löwdin's projections of the states", "program": "our DFT code", "known_error": "In our tests on eleven compounds of Cr to Ni, VASP's U, which acts on other orbitals than our DFT code's, gave the d states 1 to 9 points more of the valence edge, in one made the lowest empty state another band's, and moved the d states' centre up by up to 0.4 eV and the anion's p down by up to 0.6 in the five where those were compared, while another choice of orbitals often changes a share by 10 to 60% of itself."}, "notes": ["Our DFT code projects the states on free atoms' orbitals, made orthogonal by Löwdin's method, and our own script averages over energy, so counts and shares are approximate.", "A shell's centre is the mean energy of the middle 80% of its filled states, over all its element's atoms, and its marks are the means around their 10% and 90% points. Its count includes its share of the bonds, so a formally empty shell has one too.", "What a shell has below the lowest energy that is counted, as in the 2s bands of N, O and F, is left out, so its count can be short.", "Energies are from the valence-band top, and states are counted down to −12 eV. A shell may have gaps between its marks, so its centre is a mean and needn't be a level. Weight in a distant band can pull a mark far out, and the centre too.", "The U lowers the filled states of the shell that it acts on and raises the empty ones, so these figures depend on its size.", "The shares of the highest filled and the lowest empty state are means over any states that are degenerate with them. Those within 0.3 eV can differ, since a flatter band nearby can outweigh that state.", "The rest of the states lies in shells that aren't named, such as most elements' outer s, or in no orbital, as between the atoms. Most metals' empty p shells aren't projected on, so their neighbours' counts and shares take in part of that weight.", "The remaining notes are on the crystal's structure and ground state.", "In our tests on oxides, the gap in r²SCAN with a U missed measured ones by 0.5 eV on average, and was about as often too wide as too narrow.", "r²SCAN+U can choose the wrong magnetic order, or give one to a crystal that really has none."], "caution": "The crystal's structure or ground state is in some doubt; see the notes after the results.", "values": {"filled_shells": {"Co 3d": {"electrons_per_atom": 7.2, "centre_eV": -2.56, "lower_mark_eV": -5.3, "upper_mark_eV": -0.4}, "P 3p": {"electrons_per_atom": 1.0, "centre_eV": -5.65, "lower_mark_eV": -7.0, "upper_mark_eV": -2.4}, "O 2p": {"electrons_per_atom": 5.1, "centre_eV": -3.49, "lower_mark_eV": -7.1, "upper_mark_eV": -0.9}, "Cl 3p": {"electrons_per_atom": 5.6, "centre_eV": -2.72, "lower_mark_eV": -4.8, "upper_mark_eV": -0.9}}, "shares_within_0.3_eV_of_the_valence_band_top_percent": {"Co 3d": 59, "O 2p": 32, "Cl 3p": 7, "the rest": 2}, "shares_within_0.3_eV_of_the_conduction_band_bottom_percent": {"Co 3d": 94, "O 2p": 3, "the rest": 2}, "shares_of_the_highest_filled_state_percent": {"Co 3d": 50, "O 2p": 42, "Cl 3p": 6, "the rest": 2}, "shares_of_the_lowest_empty_state_percent": {"Co 3d": 95, "O 2p": 2, "P 3p": 1, "the rest": 2}}, "structure": {"cell": {"a": 13.573, "b": 9.146, "c": 9.243, "beta": 133.08}, "sites": [["Co", "4a", 0, 0, 0], ["Co", "4e", 0, 0.2719, 0.25], ["Co", "8f", 0.181, 0.2574, 0.1732], ["P", "8f", 0.2327, 0.0084, 0.4847], ["O", "8f", 0.1239, 0.096, 0.2861], ["O", "8f", 0.153, 0.0709, 0.0257], ["O", "8f", 0.1692, 0.381, 0.346], ["O", "8f", 0.1895, 0.4059, 0.032], ["Cl", "8f", 0.0737, 0.2646, 0.5765]], "relaxed_in": "r²SCAN+U (U = 2.3 eV on Co)", "starting_structure": "a measured one from the Crystallography Open Database"}, "ground_state": {"method": "r²SCAN+U", "program": "our DFT code", "energy_above_hull_meV_per_atom": 0, "magnetic_order": "ferrimagnetic", "kind_of_order_is_decided_in_this_method": false}, "notes_on_the_results": {"notes": ["The remaining notes are on the crystal's structure and ground state.", "The magnetic order is undecided, since the lowest states are too close to rank with confidence. Its opposed Co moments are equal, as in an antiferromagnet, and it counts as ferrimagnetic only because no symmetry relates their sites.", "The electrons with a U may settle in several states, and this is the lowest that a search found in this cell."]}, "run_times": {"this_property": ["Our DFT code, r²SCAN+U single point with density of states (32 atoms, 4×4×4 k-mesh, 648-point k-mesh for the density of states, spin-polarised): 6.2 min on 16 vCPUs (AMD EPYC)."]}}